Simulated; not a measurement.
{"formula": "Mg5(BO3)3F", "space_group": "Pnma", "property": "point defect", "of": {"defect": "F vacancy"}, "method": {"name": "HSE06 supercell at one k-point, with the atoms held where r²SCAN left them after a search in PBEsol, and corrected for its size", "program": "VASP 6.6.1, with our DFT code for the band gap and the permittivities, and pydefect 0.10.1 for the correction", "known_error": "Seven anion vacancies' levels were 0.5 eV from measured ones on average."}, "notes": ["Charges from +1 to −1 were calculated, in a supercell of 144 atoms whose images lie 9.1 Å apart. There, at one mean-value k-point, away from Γ, VASP relaxed six defect structures with PBEsol, and then, with r²SCAN, the best at each charge that the defect held. A relaxation stops, often at its first step in the second functional, once it is predicted to gain under 4 meV more in the first or 8 meV in the second, and that gain is counted. One that runs out of steps may have up to 50 meV left. The size correction (after Kumagai and Oba) uses a static permittivity of 6.5 to 7.2 by axis.", "The remaining notes are on the crystal's structure and ground state.", "The gap in r²SCAN is typically 20 to 30% too narrow, by our tests."], "caution": "Some of these results are doubtful; see the notes after them.", "structure": {"cell": {"a": 10.046, "b": 14.822, "c": 4.528}, "sites": [["Mg", "4c", 0.0808, 0.25, 0.0027], ["Mg", "8d", 0.1312, 0.0571, 0.4996], ["Mg", "8d", 0.1515, 0.6487, 0.4891], ["B", "4c", 0.2223, 0.25, 0.4538], ["B", "8d", 0.0743, 0.576, 0.0354], ["O", "4c", 0.2537, 0.25, 0.7486], ["O", "8d", 0.0079, 0.1352, 0.8112], ["O", "8d", 0.0542, 0.5546, 0.7431], ["O", "8d", 0.1845, 0.5455, 0.194], ["O", "8d", 0.2007, 0.171, 0.2975], ["F", "4c", 0.4427, 0.25, 0.1849]], "relaxed_in": "r²SCAN", "starting_structure": "a calculated one from the Materials Project"}, "values": {"host_band_gap_eV": 7.27, "stable_charges": [1, 0, -1], "transition_levels": [{"charges": "+1/0", "above_valence_band_eV": 4.6, "below_conduction_band_eV": 2.66}, {"charges": "0/-1", "above_valence_band_eV": 5.55, "below_conduction_band_eV": 1.71}]}, "ground_state": {"method": "r²SCAN", "program": "our DFT code", "energy_above_hull_meV_per_atom": 0, "magnetic_order": "none"}, "notes_on_the_results": {"notes": ["VASP then ran HSE06 on three of the defect's structures and on the perfect cell, with the atoms held. Those are the states that were stable in r²SCAN or might become so, and the hybrid hasn't tested any other charge. The valence-band top is the perfect cell's highest level, moved by r²SCAN's step from its k-point to the true top, and the gap of 7.3 eV is HSE06's by our DFT code.", "As the Fermi level rises through the gap, the defect's charge goes from +1 to 0, then −1. (+1/0) lies 4.60 eV above the valence-band top and 2.66 eV below the conduction-band bottom. (0/−1) lies 5.55 eV above the valence-band top and 1.71 eV below the conduction-band bottom.", "Counting from the valence-band top, the study from r²SCAN's energies, in the same gap, has (+1/0) at 4.59 eV; (0/−1) at 5.58 eV.", "At a charge of +1, its 3 nearest Mg (at first 1.98 Å away) move about 0.2 Å outwards. At a charge of 0, with one unpaired electron and 54% of the atoms' spin on three Mg and two O, its 3 nearest Mg (at first 1.98 Å away) move by under 0.05 Å on average. At a charge of −1, its 3 nearest Mg (at first 1.98 Å away) move about 0.1 Å inwards.", "HSE06 often makes so wide a gap too narrow, by a few tenths of an eV or, in the widest, by over 2 eV, so levels may lie further from one edge or both than is given, and one just inside the true gap may be missed."]}, "run_times": {"this_property": ["Our DFT code, r²SCAN single point (72 atoms, 16 k-points): 11 s on 16 vCPUs (AMD EPYC).", "Our DFT code, HSE06 single point with band energies (72 atoms, 8 k-points, bands at 1 k-point): 3.1 min on 32 vCPUs (AMD EPYC).", "Our DFT code, r²SCAN single point with band energies (72 atoms, 32 k-points, bands at 4 k-points): 20 s on 16 vCPUs (AMD EPYC).", "Our DFT code, r²SCAN DFPT Γ-point phonons, permittivity and Born charges with their ground state (72 atoms, 16 k-points, further k-points of its own for the field's response): 5.1 min on 16 vCPUs (AMD EPYC).", "pydefect, finite-size charge corrections, 7 runs: 3 to 4 s each on 4 vCPUs (AMD EPYC), summing to 22 s.", "Its runs, timed or not, include those on the perfect crystal, and the semilocal search for the defect's structures."]}}